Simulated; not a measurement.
{"formula": "C12H12N6O4", "space_group": "P-1", "property": "band gap", "method": {"name": "HSE06, without phonons or spin–orbit coupling, but for the values that name the coupling", "program": "dft", "known_error": "In our tests on crystals of molecules or rare-gas atoms, HSE06's gap was 2 to 4.6 eV narrower than our G₀W₀'s and 3.8 narrower than one measured band gap, though 0.3 above one edge of absorption."}, "notes": ["Coordinates of k are in the reciprocal axes of the conventional cell."], "caution": "The crystal's structure or ground state is in some doubt; see the notes after the results.", "values": {"band_gap_eV": 4.01, "gap_type": "direct", "valence_top_at": "zone-boundary point k = (0.5, 0.5, 0)", "conduction_bottom_at": "zone-boundary point k = (0.5, 0.5, 0)", "least_direct_gap_eV": 4.01, "band_gap_with_spin_orbit_eV": 4.01}, "structure": {"cell": {"a": 4.965, "b": 5.474, "c": 12.131, "alpha": 86.59, "beta": 85.3, "gamma": 84.06}, "sites": [["C", "2i", 0.0387, 0.1645, 0.0795], ["C", "2i", 0.1577, 0.7747, 0.9948], ["C", "2i", 0.1966, 0.9382, 0.0748], ["C", "2i", 0.3301, 0.8047, 0.6383], ["C", "2i", 0.3644, 0.0303, 0.6984], ["C", "2i", 0.4054, 0.8611, 0.154], ["H", "2i", 0.0703, 0.2927, 0.1408], ["H", "2i", 0.1663, 0.8508, 0.5836], ["H", "2i", 0.1752, 0.0937, 0.7445], ["H", "2i", 0.2825, 0.6009, 0.9906], ["H", "2i", 0.2812, 0.6522, 0.6962], ["H", "2i", 0.4246, 0.1778, 0.6403], ["O", "2i", 0.428, 0.0336, 0.2259], ["O", "2i", 0.4587, 0.3366, 0.845], ["N", "2i", 0.121, 0.6083, 0.3837], ["N", "2i", 0.2749, 0.4452, 0.402], ["N", "2i", 0.4225, 0.2677, 0.4338]], "relaxed_in": "r²SCAN+rVV10", "starting_structure": "a measured one from the Crystallography Open Database"}, "ground_state": {"method": "r²SCAN+rVV10", "program": "dft", "energy_above_hull_meV_per_atom": 345, "band_gap_eV": 3.18, "magnetic_order": "none"}, "notes_on_the_results": {"notes": ["The valence bands are as high at the zone-boundary point k = (0.5, 0.5, 0.5), to within 0.01 eV.", "Spin–orbit coupling doesn't change the gap in r²SCAN on this structure, and so is taken not to change HSE06's.", "The remaining notes are on the crystal's structure and ground state.", "Its volume ends 9% smaller and its cell's a ends 6% shorter than in the measured structure from which it began. The calculation leaves out thermal and zero-point expansion."]}, "run_times": {"this_property": ["HSE06 single point with band energies (34 atoms, 16 k-points, bands at 5 k-points): 21 s on 16 vCPUs (AMD EPYC).", "r²SCAN single point, 2 runs (34 atoms): 7 s (32 k-points) and 12 s (128 k-points) on 16 vCPUs (AMD EPYC).", "r²SCAN single point with band energies, 2 runs (34 atoms, 32 k-points): 9 s (bands at 46 k-points) and 17 s (bands at 136 k-points) on 16 vCPUs (AMD EPYC).", "r²SCAN+SOC single point with band energies (34 atoms, 32 k-points, with a search for the band edges over many further k-points): 22 s on 16 vCPUs (AMD EPYC).", "Together these used 23 vCPU-minutes.", "Of these, the runs added for a study of the band edges with spin–orbit coupling (methods run: r²SCAN, r²SCAN+SOC) used 18 vCPU-minutes.", "A calculation may also rest on runs that weren't added for it."]}}